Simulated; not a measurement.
{"material": "amorphous Hf₆₃Ta₁₆La₁₄Sc₇ oxide", "family": "amorphous high-κ oxides", "design": {"base": "Hf", "second": "La", "second_percent": 14, "third": "Ta", "third_percent": 16, "fourth": "Sc", "fourth_percent": 7, "nitrogen": 0}, "nominal_atomic_percent": {"Hf": 21.18, "La": 4.71, "O": 66.39, "Sc": 2.35, "Ta": 5.38}, "method": "One cell of this glass, which learned potentials quenched from the melt and DFT then relaxed. One cell's values scatter about the glass's. Springs kept the hot anions from pairing. So fast a quench leaves more disorder than a real glass has, and the composition may really crystallise or unmix. VASP then calculated the cells in r²SCAN+rVV10 at one k-point, without spin. A cell counts as relaxed if no force is over 0.15 eV/Å. A learned potential proposes how the ions follow a strain or a field, and directions in which it slides are pinned. That can leave one cell's modulus a fifth too high. The moduli are Voigt's averages, an upper bound. Neighbours are counted within 1.32 times the cation's usual distance to its three nearest anions, and their means are over the cations. The mean bond length averages each kind of bond's median. The formation energy is from the elements' crystals and molecules, whose runs had their own cutoff and k-meshes, with no correction. The electrons' responses are plain r²SCAN's. The spectrum is of independent electrons on a finer mesh, with the empty bands raised by HSE06's shift. Tauc's line is fitted where α is 30,000 to 200,000 per cm, and no gap is given where it ends well below the cells' lowest transitions. The index is at 633 nm, from ε∞ in a finite field, with that spectrum's dispersion.", "check_against_measurements": {"summary": "Against measurements on dense films and bulk glasses of oxides and oxynitrides, this method's mean error, and its root-mean-square error in a change, were: density 1% low and 5% (45 cases); Young's modulus 18% low and 21% (29 cases); index 1% high and 3% (34 cases); dielectric constant κ 3% low and 37% (76 cases); Tauc gap 13% low and 23% (31 cases, and 1 with no value). Over amorphous materials of all sorts, they were 1% high and 2% for 50 bond lengths, and 1% high and 13% for 53 coordination numbers. No formation energy or thermal conductivity was compared.", "properties": {"density": {"bar": "met", "least_change_taken_as_resolved": "12%"}, "Young's modulus": {"bar": "missed, with an error in a change of 21% (23% among films), against a bar of 11% and 64% for predicting no change", "least_change_taken_as_resolved": "26%"}, "refractive index": {"bar": "missed, with an error in a change of 4.1% among films, against a bar of 3.5% and 19% for predicting no change", "least_change_taken_as_resolved": "7%"}, "dielectric constant κ": {"bar": "missed, with an error in a change of 37% (45% among films), against a bar of 15% and 90% for predicting no change", "least_change_taken_as_resolved": "57%"}, "Tauc gap": {"bar": "missed, with an error in a change of 23%, against a bar of 9% and 39% for predicting no change", "least_change_taken_as_resolved": "26%"}, "mean bond length": {"bar": "missed, with an error in a change of 2.7% among films, against a bar of 2% and 22% for predicting no change", "least_change_taken_as_resolved": "4%"}, "mean coordination number": {"bar": "missed, with an error in a change of 13% (15% among films), against a bar of 10% and 69% for predicting no change", "least_change_taken_as_resolved": "17%"}}}, "atoms_in_the_cell": {"Hf": 21, "La": 4, "O": 66, "Sc": 2, "Ta": 6}, "density_g_per_cm3": 8.438, "youngs_modulus_gpa": 119.268, "mean_coordination": 6.394, "mean_bond_length_angstrom": 2.147, "formation_energy_ev_per_atom": -3.601, "static_dielectric_constant": 22.357, "refractive_index": 2.096, "tauc_gap_ev": 4.886, "bulk_modulus_gpa": 106.519, "shear_modulus_gpa": 45.405, "electronic_dielectric_constant": 4.252, "hse06_gap_between_levels_at_gamma_ev": 4.63, "failures": [], "structure_from_the_learned_potential": {"cubic_cell_side_angstrom": 10.929, "positions_angstrom": {"Hf": [[5.787, 1.061, 7.618], [6.677, 0.663, 2.861], [1.704, 6.099, 2.346], [7.078, 3.854, 6.574], [1.863, 10.19, 8.436], [3.46, 3.793, 5.944], [7.339, 8.651, 2.19], [7.216, 8.991, 5.433], [1.573, 9.361, 4.366], [10.907, 3.749, 0.584], [4.149, 9.458, 6.5], [10.325, 8.435, 6.535], [0.787, 1.147, 5.823], [1.885, 6.442, 7.0], [4.235, 8.613, 2.722], [1.685, 0.561, 1.897], [4.981, 3.936, 9.526], [10.378, 4.571, 6.028], [2.253, 2.271, 8.7], [7.443, 3.471, 0.6], [5.898, 7.113, 10.673]], "La": [[4.651, 0.107, 10.684], [5.695, 5.789, 3.631], [10.786, 8.074, 10.873], [9.412, 2.299, 8.634]], "O": [[6.67, 10.598, 8.989], [2.227, 10.356, 6.302], [2.445, 2.14, 6.499], [3.386, 1.527, 1.554], [0.236, 9.04, 8.188], [8.061, 10.63, 1.474], [6.762, 2.924, 9.746], [1.503, 4.685, 5.985], [3.745, 5.806, 6.271], [7.904, 6.592, 2.762], [0.743, 0.875, 7.982], [1.494, 0.471, 3.865], [0.049, 2.556, 4.323], [3.308, 3.984, 8.193], [10.779, 10.137, 5.432], [2.56, 9.634, 2.25], [8.4, 9.173, 7.209], [5.614, 7.356, 1.684], [1.519, 4.242, 1.731], [9.199, 3.912, 1.819], [3.264, 8.024, 7.828], [6.348, 4.891, 8.205], [4.443, 8.563, 10.501], [10.654, 6.178, 1.504], [0.804, 3.118, 9.779], [1.573, 6.391, 8.989], [6.684, 7.534, 8.773], [1.334, 7.935, 5.821], [8.48, 3.801, 5.035], [8.401, 1.687, 3.197], [8.837, 4.464, 7.527], [2.373, 0.658, 9.973], [4.045, 10.622, 8.133], [3.439, 6.762, 3.114], [7.631, 10.081, 3.854], [8.897, 1.961, 0.035], [4.467, 1.973, 9.067], [5.251, 2.848, 6.483], [0.693, 7.729, 3.343], [6.138, 1.751, 1.185], [9.382, 8.464, 2.003], [1.927, 9.006, 10.093], [3.614, 9.145, 4.558], [9.324, 10.25, 10.002], [9.003, 7.844, 4.901], [6.344, 3.921, 2.37], [6.4, 5.547, 5.771], [5.846, 10.633, 6.105], [4.446, 6.102, 9.542], [0.239, 10.268, 1.06], [10.628, 2.694, 6.738], [6.076, 8.183, 3.906], [9.342, 4.387, 10.222], [2.257, 6.874, 0.625], [5.576, 10.024, 1.995], [7.563, 1.897, 7.232], [5.193, 1.626, 3.65], [7.293, 8.595, 0.072], [10.308, 5.237, 4.037], [3.895, 3.894, 3.821], [9.142, 7.49, 9.359], [10.637, 6.372, 6.9], [4.466, 3.821, 0.528], [5.67, 8.132, 6.427], [6.922, 5.37, 10.802], [0.056, 1.808, 1.426]], "Sc": [[5.331, 6.452, 7.367], [8.282, 5.636, 9.142]], "Ta": [[4.625, 2.888, 2.285], [9.706, 6.94, 3.157], [2.938, 7.415, 9.859], [9.429, 3.149, 3.544], [7.874, 9.07, 9.119], [9.568, 0.332, 0.687]]}}, "structure_relaxed_by_dft": {"cubic_cell_side_angstrom": 10.875, "positions_angstrom": {"Hf": [[5.736, 1.073, 7.607], [6.672, 0.657, 2.869], [1.693, 6.064, 2.374], [7.111, 3.731, 6.408], [1.873, 10.107, 8.464], [3.454, 3.774, 5.945], [7.251, 8.604, 2.153], [7.125, 8.988, 5.437], [1.504, 9.323, 4.332], [10.831, 3.933, 0.569], [4.082, 9.425, 6.462], [10.253, 8.356, 6.535], [0.834, 1.11, 5.844], [1.862, 6.408, 6.984], [4.147, 8.594, 2.698], [1.673, 0.626, 1.881], [4.991, 3.935, 9.466], [10.381, 4.445, 5.922], [2.255, 2.253, 8.72], [7.412, 3.502, 0.559], [5.851, 7.077, 10.565]], "La": [[4.686, 0.134, 10.672], [5.623, 5.814, 3.629], [10.68, 8.127, 10.855], [9.37, 2.231, 8.621]], "O": [[6.604, 10.522, 8.953], [2.173, 10.313, 6.278], [2.469, 2.116, 6.511], [3.438, 1.501, 1.645], [0.218, 9.006, 8.167], [7.78, 10.507, 1.34], [6.724, 2.802, 9.694], [1.53, 4.651, 5.958], [3.759, 5.791, 6.281], [7.829, 6.566, 2.667], [0.776, 0.862, 8.02], [1.438, 0.486, 3.85], [0.241, 2.673, 4.419], [3.281, 3.971, 8.167], [10.682, 10.06, 5.419], [2.453, 9.6, 2.224], [8.347, 9.129, 7.163], [5.509, 7.347, 1.641], [1.532, 4.21, 1.769], [9.115, 3.944, 1.8], [3.111, 8.085, 7.824], [6.371, 4.762, 8.087], [4.429, 8.553, 10.377], [10.633, 6.104, 1.393], [0.803, 3.118, 9.803], [1.532, 6.337, 8.977], [6.712, 7.419, 8.693], [1.315, 7.888, 5.777], [8.479, 3.417, 4.829], [8.669, 1.413, 2.817], [8.812, 4.4, 7.358], [2.375, 0.648, 10.054], [3.979, 10.626, 8.082], [3.384, 6.756, 3.198], [7.624, 10.033, 3.841], [8.927, 1.988, 0.057], [4.429, 1.975, 9.04], [5.237, 2.819, 6.46], [0.636, 7.667, 3.304], [6.144, 1.794, 1.227], [9.321, 8.467, 2.043], [1.875, 8.949, 10.131], [3.549, 9.159, 4.523], [9.191, 10.218, 10.065], [8.943, 7.748, 4.861], [6.303, 4.01, 2.306], [6.51, 5.506, 5.688], [5.801, 10.575, 6.075], [4.418, 6.083, 9.398], [0.151, 10.378, 1.07], [10.61, 2.631, 6.755], [6.012, 8.181, 3.874], [9.214, 4.384, 10.123], [2.369, 6.809, 0.677], [5.464, 10.044, 2.06], [7.547, 1.826, 7.182], [5.318, 1.749, 3.715], [7.286, 8.462, 0.054], [10.228, 5.147, 3.945], [3.887, 3.912, 3.825], [9.143, 7.466, 9.257], [10.586, 6.293, 6.822], [4.408, 3.8, 0.503], [5.583, 8.079, 6.375], [6.781, 5.284, 10.632], [0.021, 1.992, 1.7]], "Sc": [[5.415, 6.369, 7.299], [8.226, 5.632, 8.948]], "Ta": [[4.638, 2.918, 2.287], [9.601, 6.903, 3.183], [2.903, 7.368, 9.825], [9.621, 2.99, 3.37], [7.908, 9.08, 9.114], [9.393, 0.464, 0.995]]}}, "run_times": ["melt and quench on the learned potential PET-MAD-S 1.6 (with VASP's single points, to correct its pressure), 6 runs (98 to 104 atoms): 4,525 to 10,614 s each on 4 vCPUs (AMD EPYC, Intel Xeon).", "r²SCAN+rVV10 relaxation in VASP, 6 runs (98 to 104 atoms): 654 to 6,585 s each on 16 vCPUs (AMD EPYC, Intel Xeon).", "r²SCAN response to a field in VASP, 4 runs (98 to 99 atoms): 2,054 to 3,970 s each on 16 vCPUs (AMD EPYC, Intel Xeon).", "r²SCAN+rVV10 force constants in VASP, 4 runs (98 to 99 atoms): 854 to 1,722 s each on 16 vCPUs (AMD EPYC).", "r²SCAN+rVV10 elastic constants in VASP, 6 runs (98 to 104 atoms): 1,663 to 2,507 s each on 16 vCPUs (AMD EPYC, Intel Xeon).", "HSE06 levels in VASP, 4 runs (98 to 99 atoms): 253 to 327 s each on 16 vCPUs (AMD EPYC).", "r²SCAN optical spectrum in VASP, 4 runs (98 to 99 atoms): 1,098 to 1,216 s each on 16 vCPUs (AMD EPYC, Intel Xeon).", "r²SCAN response to a field in VASP (again, by damped steps, as the Born charges had missed their sum rule) (98 atoms): 3,024 s on 16 vCPUs (AMD EPYC)."]}